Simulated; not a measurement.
{"formula": "Zr5VSb2", "space_group": "I4/mcm", "property": "altermagnetism and spin splitting", "method": {"name": "r²SCAN", "program": "dft", "known_error": "Its classing of a given order agreed with a second analysis for all 137 antiferromagnets in our tests, so it is as sure as the calculated order and structure."}, "notes": ["The values leave out spin–orbit coupling."], "caution": "The crystal's structure or ground state is in some doubt; see the notes after the results.", "structure": {"cell": {"a": 11.167, "c": 5.581}, "sites": [["Zr", "4b", 0, 0.5, 0.25], ["Zr", "16k", 0.0752, 0.2071, 0], ["V", "4a", 0, 0, 0.25], ["Sb", "8h", 0.1621, 0.6621, 0]], "relaxed_in": "r²SCAN", "starting_structure": "a calculated one, made by putting other elements into a structure from the Materials Project or the Crystallography Open Database and relaxing it with the learned potential PET-OMat"}, "values": {"is_altermagnet": false, "largest_spin_moment_within_a_sphere_μB": 1.0}, "ground_state": {"method": "r²SCAN", "program": "dft", "energy_above_hull_meV_per_atom": 6, "magnetic_order": "antiferromagnetic"}, "notes_on_the_results": {"notes": ["In the calculated order, spins are opposed in all of the V–V pairs at 2.79 Å. The real crystal's pattern can be another.", "It isn't an altermagnet, since an inversion takes one spin's atoms to the other's, which makes the two spins' bands the same at every k-point. None of the orders that were searched is one.", "The remaining notes are on the crystal's structure and ground state.", "DFT often gives a metal weak moments that the real one lacks, so this one's may not be real."]}}